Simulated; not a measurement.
{"formula": "NbIr", "space_group": "P4/mmm", "property": "the elastic constants, and the bulk, shear and Young's moduli, in a hybrid", "method": {"name": "small strains in a hybrid, starting from the crystal as relaxed in r²SCAN0", "program": "dft", "run_in": "r²SCAN0", "as_run": ["The DFT code strained the relaxed crystal in r²SCAN0. Its stresses are corrected for a coarse k-mesh by runs of r²SCAN. r²SCAN has next to no gap there, so that correction is rough. With unscreened exchange a metal's shear constants may be further off."], "in_general": "The crystal is strained slightly along each independent direction, in the hybrid that relaxed it and its own magnetic order. Each cell's atoms are relaxed on a coarse k-mesh, and r²SCAN's change of stress on a fine one corrects for that, except in a magnetic or correlated insulator, or where a strain nearly closes r²SCAN's gap. The moduli are Hill's means at 0 K. The DFT code relaxes the crystal and each strained cell's atoms, and gives the stresses. Our own scripts combine them and fit the constants.", "caveats": ["Those differ slightly, which adds to the error of any difference between the runs, and can by itself fail a check."]}, "caution": "Some of these results are doubtful; see the notes after them.", "structure": {"cell": {"a": 2.843, "c": 3.846}, "sites": [["Nb", "1a", 0, 0, 0], ["Ir", "1d", 0.5, 0.5, 0.5]], "relaxed_in": "r²SCAN0", "starting_structure": "a measured one from the Crystallography Open Database"}, "values": {"bulk_modulus_in_GPa": 300, "shear_modulus_in_GPa": 110, "Young's_modulus_in_GPa": 293}, "notes_on_the_results": {"notes": ["The DFT code strained the relaxed crystal in r²SCAN0. Its stresses are corrected for a coarse k-mesh by runs of r²SCAN. r²SCAN has next to no gap there, so that correction is rough. With unscreened exchange a metal's shear constants may be further off.", "Elastic constants in GPa (atoms relaxed under strains of about 2%, x along a and y in the plane of a and b): C₁₁ = 481, C₁₂ = 193, C₁₃ = 204, C₃₃ = 539, C₄₄ = 133, C₆₆ = 43.6.", "A polycrystal, by Hill's mean: bulk modulus 300 GPa, shear modulus 110 GPa, Young's modulus 293 GPa, Poisson's ratio 0.34.", "With 1,944 k-points on the coarse mesh in place of 1,372, the bulk and shear moduli are 301 and 118 GPa, and single strains' stiffnesses move by up to 25%.", "Held at the hybrid's lattice and not its own, and with its atoms relaxed, r²SCAN gives a bulk modulus of 299 GPa and a shear modulus of 117 GPa."], "on_the_method": {"caveats": ["With 1,944 k-points on the coarse mesh in place of 1,372, the bulk and shear moduli are 301 and 118 GPa, and single strains' stiffnesses move by up to 25%."]}}, "run_times": {"this_calculation": ["r²SCAN relaxation in a fixed cell for the elastic constants, 5 runs (2 atoms, 17,661 k-points, 1 step): 9 to 18 s each on 16 vCPUs (AMD EPYC), summing to 70 s.", "r²SCAN0 relaxation in a fixed cell for the elastic constants, 4 runs (2 atoms, 1,372 k-points, 1 step): 60 s to 2.3 min each on 16 vCPUs (AMD EPYC), summing to 6.3 min.", "r²SCAN single point for the elastic constants, 8 runs (2 atoms): from 7 s (1,372 k-points) to 15 s (1,944 k-points) on 4 vCPUs (Intel Xeon), summing to 91 s.", "r²SCAN single point for the elastic constants, 2 runs (2 atoms, 17,661 k-points): 9 to 22 s each on 16 vCPUs.", "r²SCAN single point for the elastic constants, 2 runs (2 atoms, 17,661 k-points): 40 to 41 s each on 4 vCPUs (Intel Xeon).", "r²SCAN0 single point for the elastic constants, 4 runs (2 atoms, 1,944 k-points): 63 s to 2.2 min each on 16 vCPUs, summing to 7.4 min.", "Together these used 4.3 vCPU-hours."]}}